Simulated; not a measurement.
{"material": "amorphous SiO₂/largely crystalline HfO₂ with an oxide layer of 75% Ti and 25% Pr", "family": "dipole layers between amorphous silica and largely crystalline hafnia", "design": {"dopant": "Ti", "codopant": "Pr", "share": 25}, "added_cations_1e14_per_cm2": {"Pr": 1.81, "Ti": 5.44}, "method": "Learned potentials made this structure. NEP89 quenched the two films, and PET-MAD relaxed them, and then, with every mass set to 25 u, melted the middle of the stack at 5000 K, held it at 3200 K for 4.5 ps, cooled it to 1400 K in 9 ps and then to 100 K, and relaxed it. r²SCAN in our DFT code at 500 eV (PAW, Γ point, dipole correction) then relaxed it for up to 12 steps, towards 0.12 eV/Å. Atoms tagged 0 stayed where the potentials put them, and those tagged 2 moved as one body. The undoped stacks' and crystalline oxides' values were calculated beforehand in our DFT code, with the same PAW files. A threshold shift is the vacuum step of a blank, which is the same stack with a layer of HfO₂, less this stack's. The learned potential is poor for open 4f shells, so it melted La in place of Pr, and only the DFT relaxation tells the two apart. There Pr is trivalent, with its 4f electrons held in the core, so their levels are left out of the gap.", "check_against_measurements": "This method missed its check: for six elements, differences between mean shifts were 0.32 V off, where 0.25 was allowed and predicting no change gives 0.44. That supports a large change's direction, and not its size. The other quantities are unchecked. No measured shift was compared for Pr. Measured with Ti alone, in other stacks: about +0.25 V for 1 nm of its oxide (Maeng et al., Applied Physics Letters 96, 082905, 2010).", "limits": "There is no silicon channel, gate metal or fixed charge, and the layer was put at the interface by hand. The potentials have no explicit long-range electrostatics. PET-MAD's energies favour large dipoles more than r²SCAN's do, so it probably exaggerates differences between layers. The slab's free faces can set its gap. The melt's height is fixed by an assumed volume for each oxide, which the added thickness mostly repeats.", "note": "This is one small glass. Its step scatters from glass to glass by 0.6 to 1.2 V, depending on the layer, so only the mean of many is a prediction. A state's shares are as our DFT code divides it among the atoms, and another division would give other shares.", "caution": "Some of these results are doubtful; see the notes after them.", "zero_of_the_shifts": "The blank only adds HfO₂ to HfO₂, which should shift nothing, yet its vacuum step lies 0.26 ± 0.05 V from that of the stack with no layer, for an unknown cause. So the zero of these shifts is unsure by about that much, and those from the blank were mostly more negative than the measured ones. This layer's mean shift is negative from the blank and positive from the stack with no layer, so the calculation doesn't show which way it moves a threshold.", "threshold_shift_of_all_cells_V": {"mean": -0.144, "standard_error": 0.068, "cells": 127, "mean_from_the_stack_with_no_layer": 0.122}, "r2SCAN": {"vacuum_step_hafnia_less_silica_eV": -1.465, "slab_gap_eV": 2.169, "highest_filled_state_shares": {"O": 0.93, "Si": 0.07, "Hf": 0.0, "Ti": 0.0, "Pr": 0.0}, "lowest_empty_state_shares": {"O": 0.22, "Si": 0.0, "Hf": 0.03, "Ti": 0.73, "Pr": 0.01}, "threshold_shift_V": 0.048, "largest_force_left_eV_per_angstrom": 0.116, "dopants": {"Pr": {"effective_coordination_number": 5.1, "oxygen_bond_angstrom": 2.389, "share_of_its_oxygens_on_Si": 0.42, "share_of_its_oxygens_on_Hf": 0.58}, "Ti": {"effective_coordination_number": 4.89, "oxygen_bond_angstrom": 1.908, "share_of_its_oxygens_on_Si": 0.31, "share_of_its_oxygens_on_Hf": 0.62}}, "Si_O_Si_bridges": 42, "oxygens_on_one_Si": 11, "O_O_bonds": 0}, "structure_from_the_learned_potentials": {"cell_angstrom": [10.5, 10.5, 29.0], "elements": "O O O O O O Si O O O O O Si Si O O Si O O Si O O Si Si O O O Si O Si Si O O O O O Si O O O Si O O Si Si Si O Si Si Si Si Si O O Si Si O O O O O Si O O Si O O O O O O O Hf O Hf Hf O Hf Hf Hf O Hf O O O O O O O Hf Hf O Hf Hf O O O O Hf O O O Hf O O O O Hf O O O O O Hf O O O Hf Hf Hf O Hf O O O Hf Hf O O O O O O O O O O Hf Hf O O O Hf O Ti O O O O Ti Ti O O O O Pr O O O Pr Ti O O O Ti Ti O", "tags": "11011101000011110100001111110101011001101010001011111001111110011000000121112121222212212121211121221121211211122111211112222122112212222121112211111111111111111111111", "positions_angstrom": [[8.524, 3.709, 11.765], [0.988, 4.8, 15.96], [5.738, 10.232, 6.275], [6.916, 8.21, 13.614], [2.826, 5.318, 13.932], [4.27, 0.392, 10.801], [6.43, 6.566, 7.504], [1.636, 6.136, 11.656], [1.25, 0.537, 7.389], [0.655, 1.933, 5.268], [3.642, 8.702, 6.714], [6.142, 5.999, 9.025], [4.603, 2.654, 14.046], [5.053, 6.692, 10.011], [10.086, 1.132, 8.959], [4.589, 9.236, 12.927], [0.728, 7.141, 7.905], [4.792, 2.71, 9.435], [9.621, 7.134, 5.358], [8.644, 1.46, 8.243], [10.139, 5.967, 7.662], [3.02, 0.403, 5.596], [5.328, 5.257, 12.328], [8.134, 0.374, 12.506], [6.873, 5.542, 11.92], [9.173, 9.784, 13.074], [9.451, 6.207, 11.334], [1.838, 4.937, 12.707], [0.461, 9.756, 5.163], [5.655, 7.971, 12.666], [0.999, 1.764, 8.425], [4.469, 5.522, 10.983], [2.16, 6.698, 7.252], [0.736, 7.3, 9.53], [4.872, 1.24, 13.31], [4.944, 6.432, 6.789], [1.363, 0.512, 5.772], [8.162, 2.597, 9.325], [10.309, 7.892, 14.55], [7.773, 0.113, 8.017], [4.109, 1.351, 9.464], [8.379, 9.39, 5.846], [1.359, 9.88, 13.912], [7.14, 9.61, 6.903], [4.124, 10.233, 6.653], [3.674, 7.267, 7.424], [1.425, 1.431, 12.423], [10.28, 2.947, 6.253], [0.387, 6.98, 11.084], [8.448, 5.258, 12.222], [0.058, 9.009, 13.374], [9.047, 2.626, 10.71], [7.852, 1.379, 13.737], [0.056, 8.493, 7.309], [9.87, 8.713, 5.856], [5.099, 0.132, 12.162], [6.689, 10.422, 11.892], [0.418, 8.347, 11.944], [5.073, 3.867, 13.078], [0.386, 4.593, 13.337], [0.142, 3.024, 10.577], [9.252, 5.818, 6.306], [8.962, 2.128, 6.791], [5.033, 6.572, 13.31], [1.528, 2.473, 11.219], [9.746, 4.379, 5.662], [3.961, 7.389, 9.02], [6.796, 8.162, 7.567], [7.65, 5.815, 6.711], [4.055, 0.388, 8.146], [0.745, 3.134, 7.568], [2.145, 1.792, 9.695], [5.148, 6.672, 22.307], [8.512, 1.721, 20.155], [5.102, 0.356, 18.615], [8.787, 5.605, 18.468], [5.148, 2.788, 23.78], [6.97, 8.348, 19.637], [3.398, 4.084, 23.41], [1.705, 0.392, 18.191], [1.648, 2.789, 23.783], [6.9, 9.335, 23.408], [10.398, 0.305, 22.022], [6.898, 2.834, 21.826], [8.643, 8.41, 16.623], [5.151, 8.04, 23.778], [5.148, 10.48, 23.832], [3.026, 2.552, 14.449], [3.396, 2.833, 21.825], [2.866, 5.534, 15.892], [3.398, 9.335, 23.408], [0.339, 9.203, 17.668], [6.896, 4.084, 23.41], [10.242, 2.751, 19.7], [8.499, 3.44, 15.667], [10.336, 1.275, 18.215], [3.398, 0.306, 22.018], [4.88, 5.957, 16.293], [8.646, 6.67, 22.308], [10.402, 8.085, 21.822], [1.733, 9.505, 19.773], [8.839, 9.37, 19.485], [10.399, 9.332, 23.409], [1.6, 1.738, 20.054], [3.4, 5.557, 22.021], [3.411, 1.574, 18.268], [5.11, 1.673, 20.243], [1.648, 6.67, 22.306], [5.146, 9.436, 20.027], [9.223, 5.969, 16.321], [3.6, 9.535, 17.884], [8.649, 8.039, 23.779], [8.648, 10.481, 23.837], [6.861, 3.05, 19.752], [1.834, 4.317, 20.182], [5.105, 4.216, 19.682], [10.399, 2.832, 21.828], [8.866, 10.257, 17.554], [0.046, 8.284, 19.664], [3.376, 3.027, 19.668], [7.017, 4.39, 17.773], [5.15, 1.421, 22.307], [3.4, 8.084, 21.823], [1.648, 5.23, 23.833], [5.148, 5.23, 23.835], [5.131, 5.764, 18.35], [1.648, 1.42, 22.31], [8.65, 2.79, 23.783], [6.914, 6.879, 18.176], [3.007, 4.404, 17.898], [8.645, 5.23, 23.836], [6.897, 5.556, 22.02], [1.66, 6.932, 20.208], [6.902, 8.085, 21.822], [1.648, 8.039, 23.777], [6.901, 0.308, 22.02], [1.649, 10.48, 23.835], [3.42, 8.264, 19.689], [10.397, 4.084, 23.412], [8.527, 4.197, 19.88], [5.198, 6.953, 20.094], [8.701, 6.916, 20.101], [8.65, 1.422, 22.311], [10.396, 5.557, 22.022], [1.566, 1.388, 14.364], [8.564, 5.459, 13.84], [2.09, 0.549, 16.074], [2.4, 3.708, 11.768], [2.022, 7.328, 15.997], [10.029, 4.514, 14.978], [1.629, 5.436, 18.837], [3.297, 6.752, 18.361], [0.091, 6.786, 18.254], [6.789, 9.795, 18.11], [9.787, 0.11, 15.688], [3.101, 9.143, 15.367], [6.217, 2.046, 18.107], [5.488, 2.834, 15.409], [8.92, 1.16, 11.354], [7.167, 6.79, 15.336], [6.892, 2.907, 16.561], [0.169, 2.465, 14.763], [7.809, 1.259, 16.558], [0.017, 4.334, 18.44], [10.28, 7.651, 16.381], [9.0, 1.566, 15.125], [5.664, 7.829, 11.034]]}, "structure_after_r2SCAN": {"cell_angstrom": [10.5, 10.5, 29.0], "elements": "O O O O O O Si O O O O O Si Si O O Si O O Si O O Si Si O O O Si O Si Si O O O O O Si O O O Si O O Si Si Si O Si Si Si Si Si O O Si Si O O O O O Si O O Si O O O O O O O Hf O Hf Hf O Hf Hf Hf O Hf O O O O O O O Hf Hf O Hf Hf O O O O Hf O O O Hf O O O O Hf O O O O O Hf O O O Hf Hf Hf O Hf O O O Hf Hf O O O O O O O O O O Hf Hf O O O Hf O Ti O O O O Ti Ti O O O O Pr O O O Pr Ti O O O Ti Ti O", "tags": "11011101000011110100001111110101011001101010001011111001111110011000000121112121222212212121211121221121211211122111211112222122112212222121112211111111111111111111111", "positions_angstrom": [[8.49, 3.671, 11.745], [0.855, 4.858, 15.862], [5.738, 10.232, 6.275], [6.768, 8.264, 13.653], [2.771, 5.297, 13.848], [4.078, 0.289, 10.775], [6.43, 6.566, 7.504], [1.556, 6.193, 11.665], [1.25, 0.537, 7.389], [0.655, 1.933, 5.268], [3.642, 8.702, 6.714], [6.142, 5.999, 9.025], [4.43, 2.626, 13.906], [5.042, 6.688, 9.994], [10.083, 1.124, 8.95], [4.444, 9.159, 12.88], [0.728, 7.141, 7.905], [4.8, 2.635, 9.585], [9.621, 7.134, 5.358], [8.644, 1.46, 8.243], [10.139, 5.967, 7.662], [3.02, 0.403, 5.596], [5.266, 5.197, 12.234], [7.971, 0.355, 12.383], [6.803, 5.472, 11.798], [8.993, 9.756, 12.938], [9.381, 6.175, 11.241], [1.756, 4.943, 12.646], [0.461, 9.756, 5.163], [5.579, 7.939, 12.653], [0.999, 1.764, 8.425], [4.386, 5.531, 10.924], [2.16, 6.698, 7.252], [0.739, 7.295, 9.508], [4.693, 1.164, 13.257], [4.944, 6.432, 6.789], [1.363, 0.512, 5.772], [8.136, 2.627, 9.266], [10.15, 7.836, 14.362], [7.773, 0.113, 8.017], [4.054, 1.315, 9.484], [8.379, 9.39, 5.846], [1.182, 9.872, 13.764], [7.14, 9.61, 6.903], [4.124, 10.233, 6.653], [3.674, 7.267, 7.424], [1.337, 1.428, 12.321], [10.28, 2.947, 6.253], [0.304, 6.982, 11.028], [8.378, 5.232, 12.125], [-0.114, 9.003, 13.238], [8.99, 2.616, 10.66], [7.68, 1.38, 13.596], [0.056, 8.493, 7.309], [9.87, 8.713, 5.856], [4.941, 0.065, 12.108], [6.523, 10.385, 11.798], [0.256, 8.387, 11.798], [4.965, 3.789, 12.919], [0.304, 4.578, 13.256], [0.08, 3.02, 10.516], [9.252, 5.818, 6.306], [8.962, 2.128, 6.791], [5.036, 6.491, 13.263], [1.47, 2.495, 11.153], [9.746, 4.379, 5.662], [3.961, 7.389, 9.02], [6.796, 8.162, 7.567], [7.65, 5.815, 6.711], [4.055, 0.388, 8.146], [0.745, 3.134, 7.568], [2.134, 1.814, 9.666], [4.944, 6.547, 22.047], [8.306, 1.582, 19.889], [4.906, 0.235, 18.37], [8.602, 5.488, 18.265], [4.943, 2.663, 23.52], [6.784, 8.244, 19.384], [3.194, 3.959, 23.15], [1.51, 0.294, 17.974], [1.444, 2.664, 23.522], [6.695, 9.21, 23.148], [10.194, 0.18, 21.762], [6.694, 2.709, 21.566], [8.474, 8.315, 16.407], [4.946, 7.915, 23.518], [4.944, 10.355, 23.572], [2.858, 2.561, 14.309], [3.192, 2.708, 21.565], [2.732, 5.582, 15.791], [3.194, 9.21, 23.148], [0.147, 9.095, 17.441], [6.692, 3.959, 23.15], [10.044, 2.631, 19.452], [8.332, 3.414, 15.53], [10.15, 1.166, 17.979], [3.194, 0.181, 21.758], [4.776, 5.857, 16.112], [8.442, 6.545, 22.048], [10.197, 7.96, 21.562], [1.556, 9.372, 19.532], [8.648, 9.252, 19.249], [10.194, 9.207, 23.149], [1.403, 1.604, 19.808], [3.195, 5.432, 21.761], [3.22, 1.454, 18.044], [4.922, 1.538, 19.994], [1.444, 6.545, 22.046], [4.943, 9.305, 19.77], [9.045, 5.879, 16.163], [3.42, 9.417, 17.618], [8.444, 7.914, 23.519], [8.444, 10.356, 23.577], [6.673, 2.916, 19.513], [1.6, 4.168, 19.938], [4.918, 4.086, 19.488], [10.195, 2.707, 21.568], [8.675, 10.153, 17.32], [-0.138, 8.173, 19.43], [3.189, 2.915, 19.419], [6.821, 4.295, 17.612], [4.945, 1.296, 22.047], [3.195, 7.958, 21.563], [1.444, 5.105, 23.573], [4.944, 5.105, 23.575], [4.968, 5.621, 18.153], [1.444, 1.295, 22.05], [8.445, 2.665, 23.523], [6.733, 6.784, 17.931], [2.861, 4.273, 17.714], [8.44, 5.105, 23.576], [6.692, 5.431, 21.76], [1.48, 6.795, 19.95], [6.698, 7.96, 21.562], [1.444, 7.914, 23.517], [6.696, 0.183, 21.76], [1.445, 10.355, 23.575], [3.227, 8.133, 19.406], [10.193, 3.959, 23.152], [8.343, 4.068, 19.666], [4.988, 6.83, 19.836], [8.499, 6.803, 19.865], [8.446, 1.297, 22.051], [10.192, 5.432, 21.762], [1.407, 1.392, 14.243], [8.459, 5.439, 13.736], [1.901, 0.531, 15.9], [2.326, 3.741, 11.682], [1.873, 7.367, 15.766], [9.89, 4.487, 14.863], [1.419, 5.293, 18.592], [3.094, 6.619, 18.059], [-0.092, 6.672, 18.046], [6.603, 9.694, 17.858], [9.611, 0.053, 15.479], [2.974, 9.16, 15.123], [5.982, 1.946, 17.86], [5.306, 2.813, 15.263], [8.785, 1.136, 11.249], [6.989, 6.673, 15.249], [6.724, 2.839, 16.38], [0.006, 2.471, 14.653], [7.667, 1.21, 16.402], [-0.197, 4.204, 18.194], [10.136, 7.574, 16.181], [8.849, 1.541, 14.968], [5.647, 7.811, 11.029]]}, "notes_on_the_results": {"known_limit": "Where our DFT code holds a lanthanide's 4f shell in the core, it uses pslibrary's PAW files with an added f projector. That projector was set by agreement with VASP, so a repeat in VASP isn't wholly independent. "}, "run_times": ["melt and quench of 2 cells with the learned potential PET-MAD, 64 runs (167 atoms): 2,218 to 6,392 s each on 4 vCPUs (AMD EPYC, Intel Xeon).", "r²SCAN relaxation in our DFT code, 128 runs (167 atoms): 130 to 1,013 s each on 16 vCPUs (AMD EPYC, Intel Xeon).", "HSE06 single point in our DFT code, 4 runs (167 atoms): 500 to 757 s each on 16 vCPUs (AMD EPYC)."]}